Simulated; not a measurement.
{"formula": "Eu2CdZnGe2", "space_group": "P3m1", "property": "band gap", "method": {"name": "HSE06, without phonons or spin–orbit coupling", "program": "dft", "known_error": "In our tests HSE06 closed several narrow gaps, of up to 0.3 eV, and an optical one of 0.75 eV. A zero can also be false where the real crystal has a lower symmetry."}, "notes": ["The remaining notes are on the crystal's structure and ground state.", "r²SCAN puts Eu's filled 4f levels too high, which narrows the gap of a compound of divalent Eu or closes it, and its volume can be 5% too small.", "r²SCAN can choose the wrong magnetic order in a metal."], "values": {"band_gap_eV": 0.0}, "structure": {"cell": {"a": 4.51, "c": 8.055}, "sites": [["Eu", "1a", 0, 0, 0], ["Eu", "1a", 0, 0, 0.4871], ["Cd", "1b", "1/3", "2/3", 0.726], ["Zn", "1c", "2/3", "1/3", 0.2276], ["Ge", "1b", "1/3", "2/3", 0.2673], ["Ge", "1c", "2/3", "1/3", 0.7809]], "relaxed_in": "r²SCAN", "starting_structure": "a calculated one from the Open Quantum Materials Database"}, "ground_state": {"method": "r²SCAN", "program": "dft", "energy_above_hull_meV_per_atom": 40, "band_gap_eV": 0.0, "magnetic_order": "ferromagnetic"}, "notes_on_the_results": {"notes": ["It isn't counted as a half-metal in HSE06: the minority spin has a gap of 0.20 eV, but the Fermi level lies at or beyond its lower edge."]}, "run_times": {"this_property": ["HSE06 single point with band energies, 2 runs (6 atoms, 144 k-points, bands at 2 k-points, spin-polarised): 55 s to 2.3 min each on 16 vCPUs.", "PBEsol+U single point, 2 runs (6 atoms, 36 k-points, spin-polarised): 6 to 7 s each on 4 vCPUs (AMD EPYC).", "PBEsol+U search for the lowest filling of the orbitals (6 atoms, 36 k-points, spin-polarised, light settings): 17 s on 4 vCPUs (AMD EPYC).", "Together these used 53 vCPU-minutes."]}}